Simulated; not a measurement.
{"formula": "Zr3Nb", "space_group": "Cmcm", "property": "orbital make-up of the electronic states", "method": {"name": "r²SCAN, with Löwdin's projections of the states", "program": "our DFT code", "known_error": "In our tests on 61 crystals, our DFT code and VASP agreed within 0.05 eV on a centre and 1 point on a share nine times in ten, but another choice of orbitals often changes a share by 10 to 60% of itself, and typically moves a centre by 0.1 eV, or by 0.3 for an early metal's d and 0.7 for a metal's p."}, "notes": ["Our DFT code projects the states on free atoms' orbitals, made orthogonal by Löwdin's method, and our own script averages over energy, so counts and shares are approximate.", "A shell's centre is the mean energy of the middle 80% of its filled states, over all its element's atoms, and its marks are the means around their 10% and 90% points. Its count includes its share of the bonds, so a formally empty shell has one too.", "Energies are from the Fermi level, and states are counted down to −17 eV. A shell may have gaps between its marks, so its centre is a mean and needn't be a level. Weight in a distant band can pull a mark far out, and the centre too.", "Densities of states are of both spins, and are converged to about 5%, except beside narrow peaks and in dips. Those at the Fermi level are averaged over about 0.1 eV, so beside a steep edge they take in its tail.", "The rest of the states lies in shells that aren't named, such as most elements' outer s, or in no orbital, as between the atoms. Most metals' empty p shells aren't projected on, so their neighbours' counts and shares take in part of that weight."], "structure": {"cell": {"a": 7.955, "b": 9.373, "c": 4.718}, "sites": [["Zr", "4c", 0, 0.1151, 0.25], ["Zr", "8g", 0.2155, 0.3845, 0.25], ["Nb", "4c", 0, 0.6702, 0.25]], "relaxed_in": "r²SCAN", "starting_structure": "a calculated one from the Alexandria database"}, "values": {"filled_shells": {"Zr 4d": {"electrons_per_atom": 3.0, "centre_eV": -1.55, "lower_mark_eV": -2.8, "upper_mark_eV": -0.4}, "Nb 4d": {"electrons_per_atom": 4.4, "centre_eV": -1.44, "lower_mark_eV": -2.8, "upper_mark_eV": -0.4}}, "states_at_the_fermi_level_per_eV_per_atom": 1.09, "mean_states_per_eV_per_atom_in_ranges_from_the_fermi_level": {"−1.5 to 0 eV": 1.29, "−0.3 to 0 eV": 1.03, "0 to 0.3 eV": 1.04, "0 to 1.5 eV": 1.18}, "shares_at_the_fermi_level_percent": {"Zr 4d": 61, "Nb 4d": 27, "the rest": 12}, "states_at_the_fermi_level_per_eV_per_atom_of_its_element": {"Zr 4d": 0.88, "Nb 4d": 1.19}}, "ground_state": {"method": "r²SCAN", "program": "our DFT code", "energy_above_hull_meV_per_atom": 85, "magnetic_order": "none"}, "notes_on_the_results": {"notes": ["Within 1.5 eV of the Fermi level the density of states, per eV and atom and averaged over about 0.1 eV, is highest (1.59) at −0.95 eV. Within 1.5 eV of the Fermi level it is lowest (0.98) at −0.25 eV."]}, "run_times": {"this_property": ["Our DFT code, r²SCAN single point with density of states (8 atoms, 288 k-points, 1,694-point k-mesh for the density of states): 22 s on 16 vCPUs (AMD EPYC)."]}}